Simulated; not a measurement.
{"formula": "Ba2Ca2BiSbO", "space_group": "I4mm", "property": "piezoelectric response", "method": {"name": "r²SCAN+rVV10, from the Berry phases and stresses of strained cells, the Born charges and the vibrations at Γ, at 0 K, with the response to a field in r²SCAN", "program": "dft", "known_error": "In our tests of r²SCAN on three crystals like wurtzite, d₃₃ was 2 to 20% from the measured one, and a soft crystal's coefficients, or those whose electrons' and atoms' parts largely cancel, can be much further off."}, "notes": ["The coefficients are the independent ones of one domain, in Voigt's notation, with x along a and y in the plane of a and b. e is for a held strain, and d for a free crystal. Both change sign in the inverted crystal.", "The remaining notes are on the crystal's structure and ground state.", "The ground state's two gaps alone don't show whether spin–orbit coupling has inverted the bands.", "Without spin–orbit coupling, the gap in r²SCAN+rVV10 of a compound of Pb, Bi or Po can be far wider than the real one, as it is in PbTe and Bi₂Te₃.", "With spin–orbit coupling a gap in r²SCAN+rVV10 is usually too narrow, unless the bands are inverted, so it needn't be nearer the real one than the gap without."], "caution": "Some of these results are doubtful; see the notes after them.", "structure": {"cell": {"a": 4.908, "c": 17.73}, "sites": [["Ba", "2a", 0, 0, 0], ["Ba", "2a", 0, 0, 0.3293], ["Ca", "4b", 0, 0.5, 0.1623], ["Bi", "2a", 0, 0, 0.7914], ["Sb", "2a", 0, 0, 0.5368], ["O", "2a", 0, 0, 0.1616]], "relaxed_in": "r²SCAN+rVV10", "starting_structure": "a calculated one from the Open Quantum Materials Database"}, "values": {"largest_longitudinal_e_C_per_m2": 0.16, "largest_longitudinal_d_pC_per_N": 2.6, "largest_shear_d_pC_per_N": 2.6, "size_of_hydrostatic_d_pC_per_N": 0.8, "largest_longitudinal_g_mV_m_per_N": 14.3, "largest_thickness_coupling_k2_percent": 0.2, "largest_shear_thickness_coupling_k2_percent": 0.1, "largest_clamped_film_e31f_C_per_m2": 0.1, "largest_harvesting_figure_GPa": 0.05, "e_C_per_m2": {"e15": 0.01, "e31": -0.05, "e33": 0.16}, "d_pC_per_N": {"d15": 0.6, "d31": -0.9, "d33": 2.6}, "elastic_constants_GPa": {"C11": 83.9, "C12": 34.3, "C13": 20.8, "C33": 77.0, "C44": 20.6, "C66": 54.7}}, "ground_state": {"method": "r²SCAN+rVV10", "program": "dft", "energy_above_hull_meV_per_atom": 1, "magnetic_order": "none"}, "notes_on_the_results": {"notes": ["The longitudinal e is largest in size along c, at +0.16 C/m². Of that, −0.03 comes from the electrons with the atoms held, and +0.19 from the atoms' shifts, to which the vibration at 72 cm⁻¹ (58% Ba and 34% Bi, by kinetic energy) gives +0.23.", "A plate's most nearly longitudinal thickness vibration has a coupling k² of up to 0.2%, with the plate's normal along c. Along it, the static permittivity with the cell held is 20.6, and the stiffness against stretching is 77 GPa. A shear thickness vibration's k² is up to 0.1%, with the normal along (x, y, z) = (0.44, 0.44, 0.78). Its motion is along (x, y, z) = (−0.49, −0.49, 0.72), with an e of 0.09 C/m² in size and a stiffness at zero field of 35.8 GPa. The static permittivity along that normal is 20.6.", "In a film that its substrate holds in the plane, the transverse coefficient e₃₁,f, which is the charge on its faces for a stretch in the plane, is up to 0.10 C/m² in size, with the film's normal along c. With that normal, e₃₁,f is −0.10 C/m² for any stretch in the plane. Of the −0.10, +0.01 comes from the electrons with the atoms held, and −0.11 from the atoms' shifts, to which the vibration at 72 cm⁻¹ (58% Ba and 34% Bi, by kinetic energy) gives −0.20. The harvesting figure e₃₁,f²/ε is up to 0.05 GPa, with the normal along c, where the film's relative permittivity is 20.6.", "In size, the largest longitudinal d is 2.6 pC/N, along c. The largest voltage coefficient g of a plate with electrodes on its faces, which is d over the free crystal's permittivity, both along its normal, is 14.3 mV m/N, along c. The largest shear coefficient of any cut is 2.6 pC/N in size, with the field along any direction 38° from c, and the shear in a plane that contains the field. The hydrostatic coefficient, which is the polarisation that an equal pressure on all sides gives, is 0.8 pC/N in size. For a field along the polar axis, in whichever sense gives the larger result, the least of the three principal strain coefficients is −0.9 pC/N.", "Spin–orbit coupling more than halves the gap in r²SCAN+rVV10, so these values, which leave it out, may be far off."]}, "run_times": {"this_property": ["r²SCAN+rVV10 finite-difference Γ-point phonons with their ground state (7 atoms, 243 k-points): 75 s on 16 vCPUs (AMD EPYC).", "r²SCAN DFPT permittivity and Born charges with their ground state (7 atoms, 243 k-points, further k-points of its own for the field's response): 44 s on 16 vCPUs (AMD EPYC).", "r²SCAN+rVV10 single point with Berry-phase polarisation (7 atoms, 9×9×9 k-mesh): 29 s on 4 vCPUs (AMD EPYC).", "r²SCAN+rVV10 single point with Berry-phase polarisation, 4 runs (7 atoms, 9×9×9 k-mesh): 12 to 24 s each on 16 vCPUs (AMD EPYC), summing to 73 s.", "Together these used 53 vCPU-minutes."]}}